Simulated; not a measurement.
{"formula": "NaSr3BiO6", "space_group": "R-3c", "property": "elastic stiffness", "method": {"name": "r²SCAN, from the stresses under strains of about 1% with the atoms relaxed, at 0 K", "program": "dft", "known_error": "In our tests of r²SCAN on semiconductors and insulators without moments, the bulk modulus was typically 6% from the measured one (167 crystals), and the shear modulus 4%, mostly too high (57)."}, "notes": ["The constants are the independent ones, in Voigt's notation, with x along a and y in the plane of a and b.", "The first three moduli are a polycrystal's, as Hill's means of Reuss's and Voigt's bounds, and they give the sound speeds and the Debye temperature. The hydrostatic bulk modulus is a single crystal's, in the limit of zero pressure. The minimum conductivity is Cahill's estimate of what vibrations alone would carry in the same solid fully disordered, at high temperature, and isn't the crystal's.", "An elastically stable crystal can still have unstable vibrations.", "The values leave out spin–orbit coupling.", "The remaining notes are on the crystal's structure and ground state.", "The gap in r²SCAN is typically 20 to 30% too narrow, by our tests."], "values": {"bulk_modulus_GPa": 86.9, "shear_modulus_GPa": 48.9, "young_modulus_GPa": 124, "poisson_ratio": 0.26, "elastically_stable": true, "elastic_constants_GPa": {"C11": 145, "C12": 63.7, "C13": 46.6, "C33": 178, "C44": 51.8, "C14": 2.2}, "density_g_per_cm3": 5.84, "hydrostatic_bulk_modulus_GPa": 86.8, "bulk_modulus_bounds_GPa": [86.8, 86.9], "shear_modulus_bounds_GPa": [48.2, 49.7], "universal_anisotropy_index": 0.15, "bulk_over_shear_modulus": 1.77, "young_moduli_along_x_y_z_GPa": [113, 113, 157], "linear_compressibilities_along_x_y_z_per_TPa": [4.0, 4.0, 3.53], "longitudinal_sound_speed_km_per_s": 5.1, "transverse_sound_speed_km_per_s": 2.89, "mean_sound_speed_km_per_s": 3.22, "debye_temperature_K": 386, "minimum_lattice_thermal_conductivity_W_per_m_K": 0.98}, "structure": {"cell": {"a": 9.955, "c": 11.739}, "sites": [["Na", "6a", 0, 0, 0.25], ["Sr", "18e", 0.3501, 0, 0.25], ["Bi", "6b", 0, 0, 0], ["O", "36f", 0.0297, 0.1868, 0.397]], "relaxed_in": "r²SCAN", "starting_structure": "a calculated one from the Materials Project"}, "ground_state": {"method": "r²SCAN", "program": "dft", "energy_above_hull_meV_per_atom": 0, "magnetic_order": "none"}, "run_times": {"this_property": ["r²SCAN relaxation in a fixed cell for the elastic constants, 5 runs (22 atoms, 54 k-points): from 10 s (2 steps) to 20 s (4 steps) on 16 vCPUs (AMD EPYC), summing to 83 s."]}}